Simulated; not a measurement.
{"formula": "ZnZrF6", "space_group": "Fm-3m", "property": "spin–orbit splittings at the band edges", "method": {"name": "r²SCAN with spin–orbit coupling", "program": "dft", "known_error": "In our tests on 11 semiconductors with no atom heavier than tellurium, r²SCAN's split-off energies were typically 5% under the measured ones (in Carrier and Wei, arXiv:cond-mat/0403409), while its gaps are usually too narrow, and its spin splittings have had only one test against measurement (Sakano et al., arXiv:1205.3005)."}, "notes": ["The bands, and so the gap, were made self-consistent with spin–orbit coupling, with no atom moved.", "The crystal has an inversion, which with time reversal keeps every level twofold, so no band's spins are split.", "The remaining notes are on the crystal's structure and ground state.", "The gap of a halide in r²SCAN is typically 25 to 35% too narrow, by our tests."], "structure": {"cell": {"a": 8.054}, "sites": [["Zn", "4a", 0, 0, 0], ["Zr", "4b", 0.5, 0.5, 0.5], ["F", "24e", 0.2502, 0, 0]], "relaxed_in": "r²SCAN", "starting_structure": "a calculated one from the Materials Project"}, "values": {"r²SCAN_gap_without_the_coupling_eV": 6.8, "r²SCAN_gap_with_the_coupling_eV": 6.76, "valence_top_at": "L", "conduction_bottom_at": "L", "valence_spin_splitting_meV": 0, "valence_spin_splitting_coefficient_α_eV_Å": 0, "conduction_split_off_energy_eV": 0.1, "conduction_spin_splitting_meV": 0, "conduction_spin_splitting_coefficient_α_eV_Å": 0}, "ground_state": {"method": "r²SCAN", "program": "dft", "energy_above_hull_meV_per_atom": 19, "magnetic_order": "none"}, "notes_on_the_results": {"notes": ["Without the coupling, the conduction edge at L has three levels within 92 meV. With it, the second pair of levels there lies 79 meV higher than the first, and the third 163 meV higher. That fits one threefold level which the crystal field has split, with a split-off energy of 103 meV, though the levels' orbitals weren't examined.", "Without the coupling, the valence edge isn't a threefold level that lies clear of the other bands, so it gets no split-off energy."]}, "run_times": {"this_property": ["r²SCAN+SOC single point with band energies (8 atoms, 4×4×4 k-mesh, with a search for the band edges over many further k-points): 5 s on 16 vCPUs (AMD EPYC)."]}}